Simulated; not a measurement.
{"formula": "Li(H2SeO3)(HSeO3)", "space_group": "Pc", "property": "lattice thermal conductivity", "of": {"temperature_K": 600}, "method": {"name": "the phonons' Boltzmann equation with three-phonon, four-phonon and isotope scattering, and wave-like tunnelling between branches, on forces from r²SCAN", "program": "The DFT code, phono3py 4.13 and FourPhonon 1.3, with our own scripts for the force constants", "known_error": "In our tests near 300 K, some in PBEsol, crystals that were too anharmonic for this method or had imaginary modes came out at 0.3 to 4 times the measured value."}, "notes": ["An element's sites are numbered in the order in which the structure lists them.", "Wavevectors q are in the reciprocal axes of the conventional cell.", "The remaining notes are on the crystal's structure and ground state.", "The gap in r²SCAN is typically 20 to 30% too narrow, by our tests."], "caution": "Some of these results are doubtful; see the notes after them.", "structure": {"cell": {"a": 5.46, "b": 7.935, "c": 7.137, "beta": 122.91}, "sites": [["Li", "2a", 0, 0.2395, 0], ["H", "2a", 0.0072, 0.392, 0.6063], ["H", "2a", 0.4996, 0.2269, 0.5605], ["H", "2a", 0.9039, 0.1485, 0.3317], ["Se", "2a", 0.33, 0.1008, 0.7752], ["Se", "2a", 0.6149, 0.3935, 0.2282], ["O", "2a", 0.0764, 0.0247, 0.5226], ["O", "2a", 0.171, 0.2724, 0.8038], ["O", "2a", 0.4164, 0.2904, 0.3009], ["O", "2a", 0.5792, 0.2045, 0.7204], ["O", "2a", 0.8094, 0.2291, 0.1973], ["O", "2a", 0.9015, 0.4801, 0.4811]], "relaxed_in": "r²SCAN", "starting_structure": "a measured one, of the deuterated compound, from the Crystallography Open Database"}, "values": {"conductivity_W_per_m_K": null}, "ground_state": {"method": "r²SCAN", "program": "dft", "energy_above_hull_meV_per_atom": 0, "magnetic_order": "none"}, "notes_on_the_results": {"notes": ["The conductivity isn't settled, since the calculation gives its phonons a mean width of 25.9% of their frequencies, counting none as over 100%, which is too wide for the method, whose limit is 8%. That width may be the method's error, since the crystal has stiff bonds, with phonons up to 3266 cm⁻¹, and where such bonds swing, as in a molecular ion, this method can overstate four-phonon scattering. Without four-phonon scattering, whose calculated rates are unsure once they are so high, the mean width would be 7.7%. The fitted force constants give no imaginary phonon.", "The solution itself came to 1.42 W/(m K), as a mean over directions. That and the figures below may be far off, and count as no values. In our tests, crystals that were too anharmonic mostly came out at 0.4 to 0.9 times their measured conductivities, but CuI at 4 times. The force constants were fitted to the forces in 142 randomly displaced supercells, with Born charges found by perturbation theory with r²SCAN.", "By direction, the solution came to 1.14 W/(m K) along a, 1.21 along b and 1.70 along c, and its principal values are 1.14, 1.21 and 1.93. The lowest lies 1° from a.", "The heat capacity is 3.06 MJ/(m³ K). In displacements as large as classical thermal motion's, the cubic forces are 25% of the harmonic ones. The strongest bonds set that figure, which says little of a loosely held atom. Over all the modes, most of which carry little heat, the phonons' widths are on average 25.9% of their frequencies, and would be 7.7% without four-phonon scattering. Four-phonon collisions make 34% of the scattering of those that carry the heat.", "Half of the heat is carried by phonons below 43 cm⁻¹, and nine tenths below 112, in a spectrum that reaches 3266 and whose widest gap runs from 1329 to 2461. Half is carried by free paths of over 6.0 nm, in modes that hold 0.43% of the heat capacity. Half is carried by phonons that are faster than 2.5 km/s, and half by those that live longer than 2.1 ps. These medians follow whichever modes still carry the heat, so more scattering can raise them.", "By frequency, in steps of 25 cm⁻¹ from zero, the shares of the heat are 14, 48, 23, 4, 1, 1, 1, 2, 1 and 1%, with 5% above 250. By branch, counted from the lowest at each wavevector, the first 6 carry 25, 35, 22, 3, 2 and 1%, and the other 66 together 12%.", "These are the 8 modes with the largest shares of the heat on this mesh of 245 wavevectors, each with its number of equivalent wavevectors, its frequency, speed and lifetime, and their joint share: branch 3 at q = (0, 0, 1/7), ×2, 34 cm⁻¹, 4.1 km/s, 5.2 ps, 4.6%; branch 2 at q = (0, 1/5, 0), ×2, 26 cm⁻¹, 3.0 km/s, 7.7 ps, 4.0%; branch 1 at q = (1/7, 0, −1/7), ×2, 22 cm⁻¹, 2.5 km/s, 8.2 ps, 3.1%; branch 3 at q = (1/7, 0, −1/7), ×2, 38 cm⁻¹, 3.9 km/s, 3.2 ps, 3.0%; branch 2 at q = (1/7, 1/5, −1/7), ×4, 35 cm⁻¹, 2.7 km/s, 4.1 ps, 3.0%; branch 3 at q = (0, 1/5, 1/7), ×4, 51 cm⁻¹, 4.0 km/s, 1.9 ps, 2.9%; branch 2 at q = (0, 0, 1/7), ×2, 24 cm⁻¹, 3.0 km/s, 5.9 ps, 2.8%; branch 2 at q = (1/7, 0, 0), ×2, 28 cm⁻¹, 2.7 km/s, 6.3 ps, 2.7%. The modes nearest Γ also stand for the longer waves that the mesh misses, so their shares, and those of the lowest frequencies, depend on the mesh. The four-phonon rates are sampled at random, so the lifetime and share of a mode that is scattered mostly that way can be far off.", "It would be 21% higher without four-phonon scattering, the same with one isotope of each element, and the same by relaxation times. Tunnelling between modes gives 71% of it, or 1.0 W/(m K), which is left out of the shares of the heat above. Our own correction for the longest sound waves, which phono3py's mesh samples poorly, gives 6% of the conductivity. In grains of 100 nm, whose walls scatter every phonon, it is 1.39 W/(m K), or 98% as much. That includes 1.0 W/(m K) of tunnelling, which was calculated again with the walls' scattering added to the modes' widths. Of the heat in those grains, tunnelling aside, half is carried below 44 cm⁻¹ and nine tenths below 143, and the lowest three branches carry 80%. With tunnelling, the conductivity within such a grain is 1.10 W/(m K) along a, 1.18 along b and 1.66 along c. Tunnelling isn't calculated again for the mean values without four-phonon scattering and with one isotope of each element, but is held at 1.0 W/(m K).", "By the fitted force constants, the lowest optical mode at Γ is 61 cm⁻¹, with 56% of its kinetic energy on Se (31% on Se1 and 25% on Se2) and 41% on O (14% on O2 and 11% on O5); and the lowest mode of the waves that double the cell, at q = (0, 1/2, 0), is 41 cm⁻¹, moving the atoms mostly along a, with 59% of its kinetic energy on Se (46% on Se1 and 13% on Se2) and 37% on O (11% on O4 and 10% on O2). A mode can be low because its atoms are heavy, so these shares needn't show which atom is held most loosely.", "At 600 K its phonons are strongly damped. Heat then also shifts their frequencies, which is left out, and can change the value by a third or more. The widths and the four-phonon share may be too high, and the conductivity too low, since the crystal has stiff bonds, with phonons up to 3266 cm⁻¹, and where such bonds swing, as in a molecular ion, this method can overstate four-phonon scattering. Hydrogen's zero-point motion is large, and its effect on the force constants is left out. In our test, r²SCAN gave LiH 1.5 times its measured conductivity, and NaH 3 times a pressed pellet's.", "A separate calculation of its harmonic spectrum, by frozen waves, found no imaginary mode at its own wavevectors."]}, "run_times": {"this_property": ["Drawing of randomly displaced supercells: 4 s on 4 vCPUs (Intel Xeon).", "r²SCAN single point, 134 runs: from 5 s (120 atoms, 2 k-points) to 31 s (120 atoms, 6 k-points) on 16 vCPUs, summing to 32 min.", "r²SCAN single point, 12 runs: from 14 s to 21 s (both of those: 72 atoms, 4 k-points) on 4 vCPUs (Intel Xeon), summing to 3.4 min.", "r²SCAN DFPT permittivity and Born charges with their ground state (24 atoms, 40 k-points, further k-points of its own for the field's response): 16 s on 16 vCPUs (AMD EPYC).", "phono3py and FourPhonon, phonon Boltzmann transport with three-phonon scattering and randomly sampled four-phonon processes, after a fit of force constants to given forces (24 atoms, 245 three-phonon q-points): 18 min on 16 vCPUs (AMD EPYC).", "Together these used 14 vCPU-hours."]}}